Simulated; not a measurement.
{"material": "amorphous Sn₀.₆Sc₀.₄O₁.₈ on SiGe₃", "family": "amorphous insulators on silicon, germanium and other cubic channels", "design": {"channel": "SiGe3", "host": "Sn", "guest": "Sc", "share": 0.4, "nitrogen": 0}, "what": "one periodic stack of amorphous Sn₀.₆Sc₀.₄O₁.₈ and SiGe₃(001), with two interfaces", "formula": "Sc18Sn27Ge64O97Si24", "method": "A stack is periodic, with two abrupt interfaces on SiGe₃(001), and has no native oxide, interlayer, hydrogen or fixed charge. The insulator has just enough extra anions to take the electrons of the faces' cut bonds. The channel is an unstrained, ordered cell of eight atoms, and not a random alloy. The insulator was melted and quenched between the faces by the learned potential PET-MAD, with every mass set to 25 u, under restraints that keep the channel whole, its back bonds free of anions, the anions apart and the film unpolarised. Then r²SCAN relaxed it for up to about eight steps at one k-point, with the channel's inner planes held, and lined up the two sides by the potentials at their atoms. The insulator's edges are medians over 6 cells of the glass alone, which PET-MAD quenched and r²SCAN relaxed. They are from PBE0 with 1/ε∞ of exact exchange, in one snapshot of PET-MAD's zero-point and 300 K vibrations. The channel's edges are HSE06's at r²SCAN's lattice, with the valence edge raised as spin–orbit coupling raises r²SCAN's. The code is our DFT code, but for the channel's lattice and spin–orbit shift and the glass's ε∞, which are VASP's.", "check_against_measurements": {"summary": "This method failed its check, against internal photoemission from one group on 12 channels and photoemission from seven groups on silicon. Between channels, a change in the insulator's conduction edge over the channel's valence edge was 0.68 eV off (root mean square), where 0.5 was allowed and predicting no change gives 0.70. A change of insulator was 0.69 eV off for electrons, against 0.64, and 0.87 for holes, against 0.92. Without silica, both were about twice as far off as predicting no change. Against internal photoemission, the conduction edges of insulators other than silica lay 0.5 eV too low on silicon, on average, and 0.5 eV too high on germanium. Barriers for holes were 0.7 eV too high on average, and Al₂O₃'s and HfO₂'s on silicon 0.9 to 2.3 eV too high. Nine of the alloy channels weren't compared, SiGe among them. The channel's gap, which the barrier for electrons subtracts, is unchecked, as are the density, the permittivity and the bonds.", "properties": {}}, "caveats": ["The potential feels no long-range field, and it sets where the ions near the interface end up, and so the interface's dipole. Melting eight pairs again in r²SCAN moved their mean barriers by up to 0.7 eV, and the standard errors leave that out.", "A stack has a gap if r²SCAN gives it over 0.3 eV at its one k-point. The others are averaged in, and the mean is unsound if they are the majority.", "By our own rule, a cell is partly crystallised if its cations' strongest Bragg peak is over half a perfect crystal's. Glassy ones have 0.15 to 0.4 of it, and some lie between.", "The hybrid's gaps of these glasses can miss those of real films by about 2 eV either way. Silica's is 9.9 eV against a measured 8.9 (Afanas'ev and Stesmans, 2000)."], "this_stack": {"electron_barrier_ev": null, "hole_barrier_ev": null, "r2scan_gap_at_one_k_point_ev": 0.011}, "mean_of_all_stacks": {"electron_barrier_ev": null, "hole_barrier_ev": null, "percent_with_a_gap": 10.0}, "partly_crystallised": false, "strongest_bragg_peak_of_the_cations": 0.261, "mean_atom_of_the_channel_faces": {"bonds_to_insulator_anions": 2.062, "bonds_to_insulator_cations": 0.0, "bonds_along_the_face": 0.0, "share_with_under_four_bonds": 0.0}, "largest_force_left_ev_angstrom": 0.285, "quench_ps": 13.8, "structure_from_learned_potential": {"lattice_angstrom": [[11.229, 0.0, 0.0], [0.0, 11.229, 0.0], [0.0, 0.0, 33.658]], "sites_fractional": [["Ge", 0.0116, 0.0288, 0.4182], ["Ge", 0.2354, 0.2243, 0.4204], ["Ge", 0.0195, 0.5161, 0.4098], ["Ge", 0.2418, 0.7147, 0.4246], ["Ge", 0.5095, 0.0244, 0.4217], ["Ge", 0.8058, 0.307, 0.4179], ["Ge", 0.5219, 0.5099, 0.4122], ["Ge", 0.7072, 0.7509, 0.4233], ["Ge", 0.3674, 0.1152, 0.3751], ["Ge", 0.3701, 0.6184, 0.3745], ["Ge", 0.8787, 0.1388, 0.3746], ["Ge", 0.8671, 0.6408, 0.379], ["Si", 0.1399, 0.375, 0.3747], ["Si", 0.1303, 0.8729, 0.3822], ["Si", 0.6447, 0.3808, 0.374], ["Si", 0.6239, 0.8927, 0.3764], ["Si", 0.2444, 0.9922, 0.3352], ["Si", 0.2519, 0.4978, 0.3326], ["Si", 0.7524, 0.0061, 0.3351], ["Si", 0.7562, 0.5079, 0.3338], ["Ge", 0.0082, 0.257, 0.3334], ["Ge", 0.0016, 0.759, 0.3371], ["Ge", 0.5032, 0.2506, 0.3367], ["Ge", 0.5007, 0.7561, 0.3361], ["Ge", 0.1264, 0.1236, 0.2919], ["Ge", 0.3736, 0.3764, 0.2919], ["Ge", 0.1264, 0.6236, 0.2919], ["Ge", 0.3736, 0.8764, 0.2919], ["Ge", 0.6264, 0.1236, 0.2919], ["Ge", 0.8736, 0.3764, 0.2919], ["Ge", 0.6264, 0.6236, 0.2919], ["Ge", 0.8736, 0.8764, 0.2919], ["Ge", 0.0014, 0.9986, 0.2493], ["Ge", 0.2486, 0.2514, 0.2493], ["Ge", 0.0014, 0.4986, 0.2493], ["Ge", 0.2486, 0.7514, 0.2493], ["Ge", 0.5014, 0.9986, 0.2493], ["Ge", 0.7486, 0.2514, 0.2493], ["Ge", 0.5014, 0.4986, 0.2493], ["Ge", 0.7486, 0.7514, 0.2493], ["Ge", 0.3736, 0.1236, 0.2076], ["Ge", 0.3736, 0.6236, 0.2076], ["Ge", 0.8736, 0.1236, 0.2076], ["Ge", 0.8736, 0.6236, 0.2076], ["Si", 0.1264, 0.3764, 0.2076], ["Si", 0.1264, 0.8764, 0.2076], ["Si", 0.6264, 0.3764, 0.2076], ["Si", 0.6264, 0.8764, 0.2076], ["Si", 0.2486, 0.9986, 0.1668], ["Si", 0.2486, 0.4986, 0.1668], ["Si", 0.7486, 0.9986, 0.1668], ["Si", 0.7486, 0.4986, 0.1668], ["Ge", 0.0014, 0.2514, 0.1668], ["Ge", 0.0014, 0.7514, 0.1668], ["Ge", 0.5014, 0.2514, 0.1668], ["Ge", 0.5014, 0.7514, 0.1668], ["Ge", 0.1264, 0.1236, 0.1251], ["Ge", 0.3736, 0.3764, 0.1251], ["Ge", 0.1264, 0.6236, 0.1251], ["Ge", 0.3736, 0.8764, 0.1251], ["Ge", 0.6264, 0.1236, 0.1251], ["Ge", 0.8736, 0.3764, 0.1251], ["Ge", 0.6264, 0.6236, 0.1251], ["Ge", 0.8736, 0.8764, 0.1251], ["Ge", 0.9962, 0.0023, 0.0838], ["Ge", 0.256, 0.25, 0.0825], ["Ge", 0.0044, 0.4957, 0.0806], ["Ge", 0.2555, 0.7443, 0.0818], ["Ge", 0.5059, 0.9934, 0.0818], ["Ge", 0.7466, 0.2539, 0.0811], ["Ge", 0.4941, 0.5008, 0.0814], ["Ge", 0.7507, 0.7497, 0.0813], ["Ge", 0.3787, 0.1196, 0.0409], ["Ge", 0.3653, 0.6127, 0.0341], ["Ge", 0.8666, 0.1206, 0.0395], ["Ge", 0.8739, 0.6161, 0.0389], ["Si", 0.1437, 0.3802, 0.0402], ["Si", 0.1293, 0.8784, 0.0476], ["Si", 0.6217, 0.3809, 0.0408], ["Si", 0.6416, 0.8864, 0.0394], ["Si", 0.228, 0.0136, 0.0061], ["Si", 0.2757, 0.4536, 0.9875], ["Si", 0.8151, 0.9773, 0.9872], ["Si", 0.7179, 0.5229, 0.9992], ["Ge", 0.0269, 0.2366, 0.0059], ["Ge", 0.0096, 0.7563, 0.0052], ["Ge", 0.4985, 0.2527, 0.9972], ["Ge", 0.5168, 0.7432, 0.0025], ["O", 0.7056, 0.5657, 0.8888], ["O", 0.6783, 0.8081, 0.4713], ["O", 0.3574, 0.1621, 0.6999], ["O", 0.8952, 0.7886, 0.7574], ["O", 0.7405, 0.0605, 0.604], ["O", 0.6074, 0.2826, 0.8724], ["Sc", 0.9924, 0.9356, 0.7257], ["Sc", 0.8368, 0.4674, 0.7916], ["Sn", 0.1257, 0.454, 0.8084], ["O", 0.8947, 0.0465, 0.9517], ["O", 0.1506, 0.8259, 0.6278], ["O", 0.5409, 0.8583, 0.5463], ["O", 0.4939, 0.2501, 0.6476], ["Sn", 0.3844, 0.0988, 0.6415], ["O", 0.3956, 0.4977, 0.7121], ["O", 0.9032, 0.8061, 0.9117], ["O", 0.4813, 0.1183, 0.5843], ["Sc", 0.0518, 0.097, 0.927], ["O", 0.6193, 0.1543, 0.7609], ["Sc", 0.5702, 0.6693, 0.917], ["O", 0.6598, 0.8783, 0.7955], ["O", 0.4989, 0.7227, 0.8645], ["Sc", 0.6955, 0.3923, 0.9106], ["O", 0.5887, 0.3709, 0.7215], ["O", 0.1281, 0.1083, 0.9873], ["Sn", 0.8349, 0.6842, 0.8729], ["O", 0.8478, 0.3345, 0.7535], ["O", 0.9975, 0.5508, 0.779], ["Sn", 0.1977, 0.7841, 0.6806], ["O", 0.18, 0.4412, 0.8655], ["O", 0.9323, 0.9426, 0.6717], ["O", 0.1984, 0.6276, 0.8017], ["O", 0.4043, 0.5194, 0.8359], ["O", 0.7586, 0.4406, 0.9633], ["O", 0.2215, 0.0973, 0.6247], ["O", 0.8235, 0.2388, 0.6804], ["Sc", 0.4867, 0.2741, 0.4759], ["O", 0.9679, 0.3744, 0.8251], ["Sc", 0.7591, 0.4007, 0.7046], ["O", 0.2895, 0.9464, 0.9702], ["O", 0.5612, 0.6291, 0.7798], ["O", 0.7813, 0.5712, 0.7366], ["Sn", 0.5526, 0.5255, 0.5482], ["O", 0.7837, 0.1887, 0.8159], ["Sn", 0.0504, 0.7216, 0.7821], ["O", 0.9298, 0.0409, 0.8766], ["Sn", 0.5394, 0.2907, 0.5911], ["O", 0.9324, 0.4562, 0.6867], ["O", 0.1483, 0.3072, 0.6839], ["O", 0.0172, 0.7963, 0.8403], ["Sn", 0.2007, 0.2023, 0.7276], ["O", 0.1622, 0.9547, 0.6985], ["O", 0.4432, 0.3033, 0.791], ["O", 0.3801, 0.8519, 0.8113], ["O", 0.9146, 0.9958, 0.4596], ["O", 0.2772, 0.0928, 0.7689], ["Sn", 0.5016, 0.7952, 0.4897], ["O", 0.9859, 0.5921, 0.8896], ["O", 0.9189, 0.4118, 0.4338], ["Sc", 0.551, 0.9027, 0.8467], ["Sc", 0.502, 0.5049, 0.6646], ["O", 0.6973, 0.8078, 0.8814], ["Sc", 0.9139, 0.6273, 0.6936], ["O", 0.7028, 0.943, 0.9586], ["O", 0.1142, 0.1343, 0.4382], ["O", 0.6604, 0.0402, 0.8771], ["Sc", 0.0367, 0.3969, 0.9084], ["O", 0.2028, 0.3095, 0.782], ["O", 0.78, 0.6372, 0.8179], ["Sn", 0.9195, 0.2179, 0.8539], ["Sn", 0.6096, 0.0043, 0.5651], ["O", 0.4728, 0.9501, 0.7352], ["Sn", 0.8523, 0.2062, 0.5855], ["Sc", 0.4794, 0.4656, 0.7586], ["Sn", 0.4965, 0.8246, 0.6894], ["O", 0.3173, 0.2554, 0.4627], ["O", 0.5202, 0.3495, 0.534], ["O", 0.385, 0.3612, 0.9861], ["Sc", 0.336, 0.694, 0.8362], ["O", 0.4725, 0.638, 0.5157], ["O", 0.2296, 0.0649, 0.8469], ["Sn", 0.9866, 0.3023, 0.6621], ["O", 0.3322, 0.7803, 0.719], ["Sc", 0.533, 0.2061, 0.7088], ["Sn", 0.0809, 0.9745, 0.8397], ["Sn", 0.7958, 0.5022, 0.6114], ["Sn", 0.6075, 0.2448, 0.8127], ["Sn", 0.3477, 0.436, 0.8887], ["O", 0.6733, 0.0991, 0.5211], ["O", 0.5016, 0.4328, 0.4561], ["O", 0.1305, 0.8896, 0.7786], ["O", 0.6641, 0.8185, 0.7165], ["Sn", 0.8241, 0.1117, 0.4916], ["O", 0.0948, 0.7196, 0.9628], ["O", 0.8567, 0.3383, 0.894], ["O", 0.2506, 0.7264, 0.8884], ["O", 0.5048, 0.6752, 0.6617], ["O", 0.0175, 0.2879, 0.957], ["O", 0.9272, 0.1531, 0.5368], ["Sn", 0.6511, 0.9844, 0.7462], ["O", 0.5657, 0.1632, 0.4368], ["O", 0.8914, 0.8613, 0.9988], ["Sc", 0.091, 0.9933, 0.6398], ["O", 0.0697, 0.7183, 0.7152], ["O", 0.8292, 0.0238, 0.7401], ["Sn", 0.892, 0.1711, 0.7649], ["O", 0.0326, 0.1317, 0.7285], ["O", 0.443, 0.9749, 0.8961], ["O", 0.4872, 0.4632, 0.6017], ["O", 0.6304, 0.632, 0.9815], ["O", 0.8724, 0.638, 0.6384], ["O", 0.3337, 0.755, 0.4638], ["O", 0.1284, 0.9313, 0.9025], ["O", 0.4988, 0.5016, 0.9116], ["O", 0.7141, 0.317, 0.5886], ["Sn", 0.7173, 0.7206, 0.7659], ["O", 0.593, 0.6417, 0.4294], ["O", 0.4894, 0.1046, 0.8316], ["Sc", 0.8015, 0.0642, 0.6645], ["O", 0.9646, 0.1414, 0.6285], ["O", 0.4686, 0.9573, 0.4667], ["Sn", 0.3119, 0.9185, 0.7615], ["O", 0.3632, 0.2584, 0.8783], ["O", 0.682, 0.4688, 0.6554], ["O", 0.4625, 0.769, 0.9524], ["O", 0.7722, 0.2593, 0.4664], ["O", 0.2302, 0.4624, 0.9412], ["O", 0.4451, 0.9342, 0.6468], ["Sn", 0.3236, 0.1903, 0.8192], ["Sc", 0.3311, 0.8684, 0.9213], ["O", 0.5534, 0.2179, 0.9485], ["O", 0.0045, 0.1165, 0.8089], ["O", 0.0698, 0.2288, 0.8871], ["Sc", 0.585, 0.5643, 0.8354], ["O", 0.1216, 0.6103, 0.4381], ["O", 0.6609, 0.4201, 0.8082], ["Sn", 0.5127, 0.1415, 0.8945], ["Sn", 0.0771, 0.7498, 0.9042], ["Sn", 0.7888, 0.9524, 0.9052], ["O", 0.7181, 0.5613, 0.5627], ["O", 0.9272, 0.3689, 0.6079], ["O", 0.6381, 0.0631, 0.6901]]}, "structure_after_r2scan": {"lattice_angstrom": [[11.229, 0.0, 0.0], [0.0, 11.229, 0.0], [0.0, 0.0, 33.658]], "sites_fractional": [["Ge", 0.0026, 0.0351, 0.4192], ["Ge", 0.243, 0.2135, 0.4224], ["Ge", 0.014, 0.5084, 0.4098], ["Ge", 0.2306, 0.7093, 0.4256], ["Ge", 0.5147, 0.0018, 0.4159], ["Ge", 0.794, 0.3136, 0.4189], ["Ge", 0.5165, 0.5096, 0.4133], ["Ge", 0.7035, 0.7493, 0.4228], ["Ge", 0.3745, 0.1155, 0.3746], ["Ge", 0.3639, 0.6174, 0.3754], ["Ge", 0.8738, 0.1445, 0.3749], ["Ge", 0.8661, 0.6372, 0.3789], ["Si", 0.1417, 0.3697, 0.3767], ["Si", 0.125, 0.8753, 0.3845], ["Si", 0.6419, 0.3898, 0.3731], ["Si", 0.6282, 0.8807, 0.3718], ["Si", 0.245, 0.9922, 0.3362], ["Si", 0.2491, 0.4947, 0.3331], ["Si", 0.7542, 0.0062, 0.3343], ["Si", 0.7569, 0.5094, 0.3328], ["Ge", 0.0086, 0.2575, 0.3338], ["Ge", 0.0017, 0.7595, 0.3377], ["Ge", 0.505, 0.2535, 0.3362], ["Ge", 0.4975, 0.7493, 0.3349], ["Ge", 0.1264, 0.1236, 0.2919], ["Ge", 0.3736, 0.3764, 0.2919], ["Ge", 0.1264, 0.6236, 0.2919], ["Ge", 0.3736, 0.8764, 0.2919], ["Ge", 0.6264, 0.1236, 0.2919], ["Ge", 0.8736, 0.3764, 0.2919], ["Ge", 0.6264, 0.6236, 0.2919], ["Ge", 0.8736, 0.8764, 0.2919], ["Ge", 0.0014, 0.9986, 0.2493], ["Ge", 0.2486, 0.2514, 0.2493], ["Ge", 0.0014, 0.4986, 0.2493], ["Ge", 0.2486, 0.7514, 0.2493], ["Ge", 0.5014, 0.9986, 0.2493], ["Ge", 0.7486, 0.2514, 0.2493], ["Ge", 0.5014, 0.4986, 0.2493], ["Ge", 0.7486, 0.7514, 0.2493], ["Ge", 0.3736, 0.1236, 0.2076], ["Ge", 0.3736, 0.6236, 0.2076], ["Ge", 0.8736, 0.1236, 0.2076], ["Ge", 0.8736, 0.6236, 0.2076], ["Si", 0.1264, 0.3764, 0.2076], ["Si", 0.1264, 0.8764, 0.2076], ["Si", 0.6264, 0.3764, 0.2076], ["Si", 0.6264, 0.8764, 0.2076], ["Si", 0.2486, 0.9986, 0.1668], ["Si", 0.2486, 0.4986, 0.1668], ["Si", 0.7486, 0.9986, 0.1668], ["Si", 0.7486, 0.4986, 0.1668], ["Ge", 0.0014, 0.2514, 0.1668], ["Ge", 0.0014, 0.7514, 0.1668], ["Ge", 0.5014, 0.2514, 0.1668], ["Ge", 0.5014, 0.7514, 0.1668], ["Ge", 0.1264, 0.1236, 0.1251], ["Ge", 0.3736, 0.3764, 0.1251], ["Ge", 0.1264, 0.6236, 0.1251], ["Ge", 0.3736, 0.8764, 0.1251], ["Ge", 0.6264, 0.1236, 0.1251], ["Ge", 0.8736, 0.3764, 0.1251], ["Ge", 0.6264, 0.6236, 0.1251], ["Ge", 0.8736, 0.8764, 0.1251], ["Ge", 0.9939, 0.0056, 0.0829], ["Ge", 0.2569, 0.2477, 0.0822], ["Ge", 0.0037, 0.4962, 0.0813], ["Ge", 0.2509, 0.7491, 0.0813], ["Ge", 0.5045, 0.9914, 0.0813], ["Ge", 0.7472, 0.2513, 0.081], ["Ge", 0.4928, 0.5002, 0.082], ["Ge", 0.7495, 0.7482, 0.0811], ["Ge", 0.3735, 0.1127, 0.0381], ["Ge", 0.3632, 0.6138, 0.035], ["Ge", 0.8676, 0.1248, 0.0363], ["Ge", 0.8708, 0.6115, 0.038], ["Si", 0.1424, 0.3798, 0.0413], ["Si", 0.1241, 0.8829, 0.0444], ["Si", 0.6194, 0.378, 0.0414], ["Si", 0.642, 0.8869, 0.0385], ["Si", 0.2109, 0.0246, 0.0011], ["Si", 0.2754, 0.4561, 0.9907], ["Si", 0.8176, 0.9774, 0.9864], ["Si", 0.7115, 0.5175, 0.9989], ["Ge", 0.0178, 0.2536, 0.0047], ["Ge", 0.0003, 0.7571, 0.0047], ["Ge", 0.4935, 0.2518, 0.9979], ["Ge", 0.5148, 0.7402, 0.0043], ["O", 0.6815, 0.5437, 0.8888], ["O", 0.6721, 0.8179, 0.4692], ["O", 0.3086, 0.1432, 0.6998], ["O", 0.8551, 0.744, 0.7526], ["O", 0.6913, 0.0366, 0.5971], ["O", 0.5768, 0.2634, 0.8706], ["Sc", 0.9535, 0.9064, 0.723], ["Sc", 0.8053, 0.4359, 0.7932], ["Sn", 0.0928, 0.4317, 0.8121], ["O", 0.9098, 0.0216, 0.9496], ["O", 0.1058, 0.8039, 0.6256], ["O", 0.503, 0.8525, 0.5384], ["O", 0.4545, 0.2212, 0.6482], ["Sn", 0.3297, 0.0895, 0.6398], ["O", 0.3897, 0.4922, 0.7118], ["O", 0.8764, 0.7785, 0.9122], ["O", 0.4286, 0.1099, 0.5813], ["Sc", 0.0697, 0.0557, 0.9261], ["O", 0.5962, 0.124, 0.7619], ["Sc", 0.5509, 0.6489, 0.9189], ["O", 0.6271, 0.8461, 0.7982], ["O", 0.4712, 0.6998, 0.8669], ["Sc", 0.6574, 0.3648, 0.9151], ["O", 0.5546, 0.3216, 0.7235], ["O", 0.1181, 0.1301, 0.9842], ["Sn", 0.8082, 0.6637, 0.8715], ["O", 0.8295, 0.3098, 0.7525], ["O", 0.967, 0.5207, 0.7773], ["Sn", 0.1663, 0.7613, 0.678], ["O", 0.1503, 0.4131, 0.869], ["O", 0.8838, 0.9272, 0.6706], ["O", 0.1628, 0.6039, 0.8049], ["O", 0.3718, 0.493, 0.8393], ["O", 0.7408, 0.436, 0.9615], ["O", 0.1675, 0.0842, 0.623], ["O", 0.7856, 0.2039, 0.6811], ["Sc", 0.5103, 0.2573, 0.4776], ["O", 0.9365, 0.3577, 0.8317], ["Sc", 0.7185, 0.3649, 0.706], ["O", 0.2361, 0.965, 0.9578], ["O", 0.523, 0.601, 0.7847], ["O", 0.7402, 0.5334, 0.7393], ["Sn", 0.5445, 0.5093, 0.5514], ["O", 0.7559, 0.1782, 0.8165], ["Sn", 0.0159, 0.6945, 0.7818], ["O", 0.8894, 0.0066, 0.8691], ["Sn", 0.5015, 0.2744, 0.5927], ["O", 0.8807, 0.4279, 0.6798], ["O", 0.0977, 0.2817, 0.6856], ["O", 0.967, 0.7645, 0.8373], ["Sn", 0.1575, 0.1804, 0.7301], ["O", 0.1144, 0.9296, 0.6943], ["O", 0.4096, 0.2761, 0.7909], ["O", 0.3513, 0.8306, 0.8133], ["O", 0.8863, 0.0046, 0.4551], ["O", 0.2412, 0.0715, 0.7713], ["Sn", 0.4912, 0.773, 0.4833], ["O", 0.9578, 0.5691, 0.8893], ["O", 0.9129, 0.4086, 0.4353], ["Sc", 0.5237, 0.8763, 0.8497], ["Sc", 0.4731, 0.5139, 0.6616], ["O", 0.6702, 0.7862, 0.8839], ["Sc", 0.8825, 0.6003, 0.702], ["O", 0.698, 0.9625, 0.9584], ["O", 0.115, 0.1317, 0.4393], ["O", 0.6324, 0.0162, 0.8777], ["Sc", 0.9867, 0.3804, 0.9075], ["O", 0.1678, 0.291, 0.7832], ["O", 0.7479, 0.6066, 0.8184], ["Sn", 0.8883, 0.1893, 0.8574], ["Sn", 0.5566, 0.001, 0.5589], ["O", 0.4422, 0.9475, 0.737], ["Sn", 0.8085, 0.1881, 0.5792], ["Sc", 0.4601, 0.4366, 0.7591], ["Sn", 0.4618, 0.8256, 0.6889], ["O", 0.3433, 0.2261, 0.462], ["O", 0.5093, 0.3387, 0.535], ["O", 0.3803, 0.3586, 0.9862], ["Sc", 0.3109, 0.6682, 0.8366], ["O", 0.4925, 0.6181, 0.5127], ["O", 0.1866, 0.0544, 0.8501], ["Sn", 0.9431, 0.269, 0.6594], ["O", 0.3006, 0.7762, 0.7186], ["Sc", 0.4913, 0.1628, 0.7104], ["Sn", 0.0452, 0.9509, 0.8363], ["Sn", 0.7804, 0.4881, 0.6216], ["Sn", 0.5755, 0.2185, 0.8123], ["Sn", 0.3187, 0.4165, 0.8929], ["O", 0.6104, 0.1123, 0.5171], ["O", 0.5096, 0.4132, 0.4534], ["O", 0.0969, 0.8663, 0.7807], ["O", 0.6194, 0.7889, 0.7202], ["Sn", 0.7562, 0.1003, 0.4803], ["O", 0.0874, 0.7252, 0.9613], ["O", 0.815, 0.3035, 0.8967], ["O", 0.2265, 0.7028, 0.8885], ["O", 0.4715, 0.6841, 0.6564], ["O", 0.9947, 0.3422, 0.9627], ["O", 0.8602, 0.1296, 0.5286], ["Sn", 0.6262, 0.9529, 0.7493], ["O", 0.6067, 0.1105, 0.4399], ["O", 0.8708, 0.8469, 0.9968], ["Sc", 0.0439, 0.966, 0.6372], ["O", 0.0418, 0.6972, 0.7169], ["O", 0.8035, 0.9851, 0.7504], ["Sn", 0.8598, 0.1443, 0.7665], ["O", 0.9967, 0.0989, 0.7299], ["O", 0.415, 0.9542, 0.8977], ["O", 0.4557, 0.4495, 0.6016], ["O", 0.6214, 0.6262, 0.9814], ["O", 0.8406, 0.6337, 0.6479], ["O", 0.32, 0.7187, 0.4678], ["O", 0.0954, 0.8972, 0.8938], ["O", 0.4832, 0.4788, 0.9091], ["O", 0.6747, 0.2873, 0.5972], ["Sn", 0.6764, 0.6868, 0.7678], ["O", 0.5778, 0.6492, 0.4318], ["O", 0.456, 0.083, 0.8329], ["Sc", 0.7538, 0.0388, 0.6565], ["O", 0.9143, 0.1158, 0.6226], ["O", 0.441, 0.9178, 0.4519], ["Sn", 0.2844, 0.8997, 0.7642], ["O", 0.3356, 0.2376, 0.8818], ["O", 0.6451, 0.4573, 0.6593], ["O", 0.4464, 0.7593, 0.9543], ["O", 0.7392, 0.2737, 0.4667], ["O", 0.2349, 0.4749, 0.9443], ["O", 0.3952, 0.9293, 0.6472], ["Sn", 0.2904, 0.1704, 0.8219], ["Sc", 0.3088, 0.8408, 0.923], ["O", 0.5414, 0.2183, 0.9468], ["O", 0.9801, 0.1072, 0.8099], ["O", 0.0284, 0.2009, 0.8952], ["Sc", 0.5536, 0.5289, 0.8403], ["O", 0.1109, 0.6059, 0.4378], ["O", 0.6239, 0.3943, 0.8047], ["Sn", 0.489, 0.1217, 0.8952], ["Sn", 0.0507, 0.7226, 0.9035], ["Sn", 0.7688, 0.9303, 0.9055], ["O", 0.7046, 0.5396, 0.5715], ["O", 0.8932, 0.3461, 0.6057], ["O", 0.6082, 0.0219, 0.6909]]}, "definitions": "The barrier for holes is the channel's valence edge less the insulator's, and that for electrons is the insulator's conduction edge less the channel's. By our own rule, the glass's valence edge passes over one filled level for every 20 anions, which in oxides usually puts it 0.2 to 0.7 eV under the highest, and with nitrogen can put it further. Its conduction edge passes over up to as many empty levels that are spread over fewer than ten atoms.", "notes_on_the_results": {"why_null": "Most of this design's stacks have no gap, so charge can cross their interfaces and pin the line-up. The mean barriers are left null, as are those of each stack with no gap."}, "run_times": ["r²SCAN and HSE06 on the channel's crystal in our DFT code (8 atoms): 227 s on 16 vCPUs (AMD EPYC).", "melt, quench and vibrations of the glass with PET-MAD, 6 runs (112 atoms): 2,767 to 2,899 s each on 4 vCPUs (AMD EPYC).", "r²SCAN relaxation of the glass in our DFT code, 6 runs (112 atoms): 122 to 1,559 s each on 16 vCPUs (AMD EPYC, Intel Xeon).", "levels of the glass in our DFT code, once with HSE06 and twice with dielectric-dependent PBE0, 6 runs (112 atoms): 342 to 696 s each on 16 vCPUs (AMD EPYC, Intel Xeon).", "melt and quench of the insulator on the channel with PET-MAD, 10 runs (230 atoms): 563 to 1,586 s each on 16 vCPUs (AMD EPYC, Intel Xeon).", "r²SCAN relaxation of the stack in our DFT code, 10 runs (230 atoms): 217 to 622 s each on 16 vCPUs (AMD EPYC)."]}